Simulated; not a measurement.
{"formula": "Ag2CdSiSe2S2", "space_group": "C2", "property": "point defect", "of": {"defect": "interstitial H"}, "method": {"name": "HSE06 supercell at one k-point, with the atoms held where r²SCAN left them after a search in PBEsol, and corrected for its size", "program": "VASP 6.6.1, with our DFT code for the band gap and the permittivities, and pydefect 0.10.1 for the correction", "known_error": "Hydrogen's levels were 0.09 eV from measured ones on average in eight semiconductors."}, "notes": ["Charges from +1 to −1 were calculated, in a supercell of 48 atoms whose images lie 10.8 Å apart. There, at one mean-value k-point, away from Γ, VASP relaxed twelve defect structures with PBEsol, and then, with r²SCAN, the best at each charge that the defect held. A relaxation stops, often at its first step in the second functional, once it is predicted to gain under 4 meV more in the first or 8 meV in the second, and that gain is counted. One that runs out of steps may have up to 50 meV left. The size correction (after Kumagai and Oba) uses a static permittivity of 8.7 to 10.2 by axis.", "Only its likeliest places were calculated, so a lower one may have been missed. Only the nearest neighbours are listed, so longer bonds may be left out.", "The remaining notes are on the crystal's structure and ground state.", "r²SCAN puts Cu's and Ag's filled d levels too high, so such a compound's gap is typically 0.6 to 1.1 eV too narrow, and can close."], "structure": {"cell": {"a": 13.061, "b": 5.675, "c": 5.685, "beta": 115.06}, "sites": [["Ag", "4c", 0.2498, 0, 0.2875], ["Cd", "2a", 0, 0.5184, 0], ["Si", "2b", 0, 0.0255, 0.5], ["Se", "4c", 0.1207, 0.7959, 0.8344], ["S", "4c", 0.1065, 0.2337, 0.3819]], "relaxed_in": "r²SCAN", "starting_structure": "a calculated one from the Open Quantum Materials Database"}, "values": {"host_band_gap_eV": 1.72, "stable_charges": [1, -1], "transition_levels": [{"charges": "+1/-1", "above_valence_band_eV": 1.35, "below_conduction_band_eV": 0.37}]}, "ground_state": {"method": "r²SCAN", "program": "our DFT code", "energy_above_hull_meV_per_atom": 33, "magnetic_order": "none"}, "notes_on_the_results": {"notes": ["VASP then ran HSE06 on three of the defect's structures and on the perfect cell, with the atoms held. Those are the states that were stable in r²SCAN or might become so, and the hybrid hasn't tested any other charge. The valence-band top is the perfect cell's highest level, moved by r²SCAN's step from its k-point to the true top, and the gap of 1.7 eV is HSE06's by our DFT code.", "As the Fermi level rises through the gap, the defect's charge goes from +1 to −1. (+1/−1) lies 1.35 eV above the valence-band top and 0.37 eV below the conduction-band bottom. It takes more than one electron at once (negative U), and there the charge 0 lies 0.34 eV higher by a hydrogen-like estimate.", "Counting from the valence-band top, the study from r²SCAN's energies, in the same gap, has (+1/−1) at 1.25 eV.", "At a charge of +1, it has 1 S at 1.37 Å, and one Ag atom has moved 0.9 Å away from it. At a charge of −1, it has 1 Si at 1.48 Å, and one Si atom has moved 0.7 Å towards it."]}, "run_times": {"this_property": ["Our DFT code, r²SCAN single point (8 atoms, 48 k-points): 9 s on 4 vCPUs (Intel Xeon 6975P-C).", "Our DFT code, HSE06 single point with band energies (8 atoms, 75 k-points, bands at 2 k-points): 75 s on 16 vCPUs (AMD EPYC).", "Our DFT code, r²SCAN single point with band energies (8 atoms, 5×5×5 k-mesh, bands at 4 k-points): 21 s on 4 vCPUs (AMD EPYC).", "Our DFT code, r²SCAN DFPT Γ-point phonons, permittivity and Born charges with their ground state (8 atoms, 128 k-points, further k-points of its own for the field's response): 4.7 min on 16 vCPUs (Intel Xeon).", "pydefect, finite-size charge corrections, 15 runs: 2 to 3 s each on 4 vCPUs (AMD EPYC), summing to 38 s.", "Its runs, timed or not, include those on the perfect crystal, and the semilocal search for the defect's structures."]}}